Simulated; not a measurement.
{"formula": "Y2B3C2", "space_group": "Cmmm", "property": "core-level binding energy in X-ray photoemission", "of": {"line": "C 1s"}, "method": {"name": "HSE06 without the valence electrons' spin–orbit coupling, with a core electron lifted to the Fermi level on one atom in a supercell of 63 atoms, and the valence electrons relaxed (ΔSCF)", "program": "dft", "known_error": "In our tests without moments, this calculation in HSE06 missed 25 measured lines of B to Ti by 0.45 eV on average, mostly on the low side."}, "notes": ["The energies are the calculation's own, with no measured line to set their scale. In the supercell, the DFT code's search for a lower state of the electrons was off. Satellites, vibrations and surfaces are left out."], "values": {"binding_energy_from_the_fermi_level_eV": 281.79, "counted_from": "the Fermi level"}, "structure": {"cell": {"a": 3.395, "b": 13.7, "c": 3.643}, "sites": [["Y", "4i", 0, 0.1361, 0], ["B", "2c", 0.5, 0, 0.5], ["B", "4j", 0, 0.2829, 0.5], ["C", "4j", 0, 0.3953, 0.5]], "relaxed_in": "r²SCAN", "starting_structure": "a measured one from the Crystallography Open Database"}, "ground_state": {"method": "r²SCAN", "program": "dft", "energy_above_hull_meV_per_atom": 3, "magnetic_order": "none"}, "notes_on_the_results": {"notes": ["The same calculation in plain r²SCAN gives 282.18 eV. Part of that difference is the core's own, and alike in all of the element's crystals."]}, "run_times": {"this_property": ["HSE06 single point (7 atoms, 324 k-points): 19 s on 16 vCPUs (AMD EPYC).", "HSE06 ΔSCF core-level binding energy from a ground state and a spin-polarised core-hole run (63 atoms, 36 k-points): 17 min on 32 vCPUs (AMD EPYC).", "r²SCAN single point (7 atoms, 324 k-points): 7 s on 4 vCPUs (AMD EPYC).", "r²SCAN ΔSCF core-level binding energy from a ground state and a spin-polarised core-hole run (63 atoms, 36 k-points): 2.1 min on 16 vCPUs (AMD EPYC).", "Together these used 9.9 vCPU-hours."]}}